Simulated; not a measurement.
{"property": "XPS core-level shifts at a defect", "host": "zinc-blende ZnSe", "formula": "ZnSe", "space_group": "F-43m", "defect": "Al on a site of Zn", "symbol": "Al_Zn(+1)", "charge": 1, "series": ["Core-level shifts of the host's atoms around a guest on a site of Zn in zinc-blende ZnSe"], "method": "Every value is calculated by DFT, and not measured, in the plane-wave PAW program VASP 6.6.1. The cell has 216 sites, on a lattice from r²SCAN in our DFT code, with one mean-value k-point, a cutoff of 320 eV, a finer grid for the density than usual and the PAW files Al_GW, Se_GW and Zn. The start is the lowest state of this charge in an earlier search of many sites, shapes and spins, in r²SCAN and HSE06. Its relaxation is in the meta-GGA r²SCAN, as a closed shell. That state's bonds, charges and core levels are used to choose at most three atoms, within 5.5 Å of the defect. On that structure, r²SCAN, the screened hybrid HSE06 and the GGA PBEsol give each one's binding energy as the difference of two total energies (ΔSCF), without and with a whole core hole. Its electron leaves the cell, the valence electrons relax, and the atoms and the other core electrons are held. The hole has no spin, and there is no spin–orbit coupling. Such an energy holds a constant of the PAW file, so only its shift is given, from a reference in the same supercell. Our own code aligns each cell with the perfect one by its far atoms' core levels, and takes out the potential of a charged defect's images, as Kumagai and Oba's point charges (Phys. Rev. B 89, 195205) in the crystal's calculated static permittivity. Bader charges are from critic2, with the smooth valence density summed in the whole density's basins, so they can differ from all-electron ones. The warm-ups start from neutral atoms' density, which in a charged cell draws a harmless warning from VASP's mixer (BRMIX).", "definitions": "A positive shift is to a higher binding energy. It's that between two peaks of one sample, with one Fermi level, in the limit of few defects. A defect that moves the Fermi level also moves all the peaks together, which isn't counted. A charged defect's own potential is counted, with no screening by free carriers or by a nearby defect of the other sign. The initial-state part is from the Kohn–Sham core level in the ground state, and the screening part is the rest, which is negative where the electrons screen the hole better than at the reference. The final state is the one that an SCF with a closed shell reached, and there are no satellites, widths or intensities. Few atoms lie beside a dilute defect, so a shift doesn't show that its peak could be seen. A small v is a vacancy.", "lab_check": "This method missed its lab check, whose mark was a mean miss of 25%. On 36 shifts of a host's atom with one or two known bonds changed, r²SCAN's mean miss was 0.63 eV, or 56% of the measured shifts' mean size (59% in HSE06 and 52% in PBEsol). Of the 34 that were measured at 0.3 eV or more, it gave 33 the right sign and 1 almost no shift, but it gave the smaller shift of Si–H in silicon the wrong sign. All are lines of O, C, Si, Ge or As, so no metal's line was checked, and none was measured at a lone defect in a bulk crystal. They are of the same bond at a surface, at an interface or in a film, where its strain, screening and charge differ. Our shift was too large in 13 of the 14 where our defect was charged (mostly O–H), and too small in 15 of the 22 where it was neutral. On 6 shifts between two forms of a guest, mostly in heavily doped or implanted samples, r²SCAN's mean miss was 2.55 eV (89%), with every sign right. Most of that miss is from two shifts in SiO₂ between forms of opposite charge, which it made about 2.5 times too large.", "known_error": "In our tests in r²SCAN, a cell about twice as large moved 35 shifts at 16 charged defects by a mean 0.02 eV (1.5% of their mean size) and at most 0.08, and 12 shifts at 6 neutral ones by a mean 0.04 eV (6%) and at most 0.15, at a deep defect in silicon. A cutoff of 600 eV with harder PAW files for the light elements moved 20 shifts by a mean 0.01 eV (0.7%). Like atoms' core levels in the perfect cells differ by up to 0.04 eV, and mostly by under 0.01, so a shift of under 0.1 eV means little. Searching 61 defects again, with three times the random moves, found a lower state at 7 of their 183 stable charges (4%).", "notes": ["Al's own line isn't given, as this defect is the reference for Al's other forms in this crystal."], "lines": [{"line": "Se 3d", "atom": "Se3", "which": "the Se whose bonds the defect changes most, or one of several such, which is on or near a site of its own, 2.4 Å from the nearest part of the defect", "neighbours_in_r²SCAN": "1 Al at 2.41 Å and 3 Zn at 2.51 Å", "Bader_charge_in_r²SCAN_e": -1.06, "against": "the line of Se in the perfect crystal", "shift_eV": {"r²SCAN": 0.69, "HSE06": 0.71, "PBEsol": 0.63}, "agreement_between_methods": "The three methods agree on the sign. They span 0.08 eV, or 12% of their mean size.", "parts_in_r²SCAN_eV": {"initial_state": 0.65, "screening": 0.04}, "alignment_and_images_included_in_r²SCAN_eV": 0.26, "reference_sites_in_r²SCAN": [{"neighbours": "4 Zn at 2.45 Å", "Bader_charge_e": -0.8}]}, {"line": "Zn 2p", "atom": "Zn16", "which": "of the Zn at and around the defect, the one with the largest initial-state shift, which is on or near a site of its own, 4.0 Å from the nearest part of the defect", "neighbours_in_r²SCAN": "4 Se at 2.44 to 2.51 Å", "Bader_charge_in_r²SCAN_e": 0.8, "against": "the line of Zn in the perfect crystal", "shift_eV": {"r²SCAN": 0.4, "HSE06": 0.41, "PBEsol": 0.37}, "agreement_between_methods": "The three methods agree on the sign. They span 0.04 eV, or 10% of their mean size.", "parts_in_r²SCAN_eV": {"initial_state": 0.39, "screening": 0.01}, "alignment_and_images_included_in_r²SCAN_eV": 0.25, "reference_sites_in_r²SCAN": [{"neighbours": "4 Se at 2.45 Å", "Bader_charge_e": 0.8}]}], "structure_in_r²SCAN": {"shape": "One Al lies on a 4-fold site of Zn, with 4 Se at 2.41 Å.", "largest_force_eV_per_Å": 0.03, "triplet_above_the_closed_shell_at_this_structure_and_k_point_eV": 2.41, "nearest_and_most_shifted_atoms": {"columns": "atom, x, y and z (Å from the defect's middle), Bader charge (e), and initial-state shift (eV; Se 3d and Zn 2p) from its own site in the perfect crystal, or for one of the defect's own atoms from its reference", "rows": ["Al1 0.000 0.000 0.000 +2.17 –", "Se2 1.395 1.389 1.391 -1.06 +0.65", "Se3 -1.391 -1.395 1.390 -1.06 +0.65", "Se4 -1.391 1.392 -1.395 -1.05 +0.66", "Se5 1.392 -1.392 -1.394 -1.05 +0.65", "Zn6 -0.038 2.849 2.848 +0.80 +0.39", "Zn7 2.853 2.848 -0.043 +0.80 +0.39", "Zn8 -2.853 0.036 2.851 +0.80 +0.39", "Zn9 -2.850 -0.038 -2.854 +0.80 +0.39", "Zn10 0.039 2.846 -2.858 +0.80 +0.39", "Zn11 -2.851 -2.853 -0.042 +0.80 +0.39", "Zn12 0.040 -2.858 2.847 +0.80 +0.39", "Zn13 -2.854 2.853 0.034 +0.80 +0.39", "Zn14 2.857 -0.043 2.852 +0.80 +0.39", "Zn15 2.853 0.033 -2.856 +0.80 +0.39", "Zn16 2.853 -2.855 0.033 +0.80 +0.39"]}, "primitive_cell_Å": ["2.8333 -2.8333 0.0000", "-2.8333 0.0000 -2.8333", "2.8333 2.8333 0.0000"], "supercell_matrix": [[-3, 0, 3], [-3, 0, -3], [-3, -6, -3]], "nearest_image_Å": 17}, "run_times": ["r²SCAN relaxation in VASP, with core levels and a triplet's single point (216 atoms): 2,068 s on 16 vCPUs (AMD EPYC).", "r²SCAN relaxation of the perfect cell in VASP, with core levels (216 atoms): 1,270 s on 16 vCPUs (AMD EPYC).", "r²SCAN single point in VASP, and its Bader charges in critic2, 2 runs (216 atoms): 962 to 1,185 s each on 16 vCPUs (AMD EPYC).", "r²SCAN single points without a core hole and with each, in VASP, from a semilocal warm-up, 3 runs (216 atoms): 1,303 to 1,460 s each on 16 vCPUs (AMD EPYC, Intel Xeon).", "HSE06 single point without a core hole, in VASP, from a semilocal warm-up, 2 runs (216 atoms): 4,640 to 6,090 s each on 16 vCPUs (AMD EPYC, Intel Xeon).", "HSE06 single point with a core hole, in VASP, from a semilocal warm-up, 4 runs (216 atoms): 5,374 to 6,619 s each on 16 vCPUs (AMD EPYC, Intel Xeon).", "PBEsol single points without a core hole and with each, in VASP, from a semilocal warm-up, 3 runs (216 atoms): 960 to 1,763 s each on 16 vCPUs (AMD EPYC, Intel Xeon).", "PBEsol single point without a core hole, in VASP, from a semilocal warm-up (216 atoms): 450 s on 16 vCPUs (AMD EPYC)."]}